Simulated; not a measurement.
{"formula": "Fe2TiO5", "space_group": "Cmc2_1", "property": "orbital make-up of the electronic states", "method": {"name": "r²SCAN+U (U = 2.5 eV on Fe and 1.4 eV on Ti), with Löwdin's projections of the states", "program": "our DFT code", "known_error": "In our tests on eleven compounds of Cr to Ni, VASP's U, which acts on other orbitals than our DFT code's, gave the d states 1 to 9 points more of the valence edge, in one made the lowest empty state another band's, and moved the d states' centre up by up to 0.4 eV and the anion's p down by up to 0.6 in the five where those were compared, while another choice of orbitals often changes a share by 10 to 60% of itself."}, "notes": ["Our DFT code projects the states on free atoms' orbitals, made orthogonal by Löwdin's method, and our own script averages over energy, so counts and shares are approximate.", "A shell's centre is the mean energy of the middle 80% of its filled states, over all its element's atoms, and its marks are the means around their 10% and 90% points. Its count includes its share of the bonds, so a formally empty shell has one too.", "What a shell has below the lowest energy that is counted, as in the 2s bands of N, O and F, is left out, so its count can be short.", "Energies are from the valence-band top, and states are counted down to −12 eV. A shell may have gaps between its marks, so its centre is a mean and needn't be a level. Weight in a distant band can pull a mark far out, and the centre too.", "The U lowers the filled states of the shell that it acts on and raises the empty ones, so these figures depend on its size.", "The shares of the highest filled and the lowest empty state are means over any states that are degenerate with them. Those within 0.3 eV can differ, since a flatter band nearby can outweigh that state.", "The rest of the states lies in shells that aren't named, such as most elements' outer s, or in no orbital, as between the atoms. Most metals' empty p shells aren't projected on, so their neighbours' counts and shares take in part of that weight.", "The remaining notes are on the crystal's structure and ground state.", "In our tests on oxides, the gap in r²SCAN with a U missed measured ones by 0.5 eV on average, and was about as often too wide as too narrow.", "r²SCAN+U can choose the wrong magnetic order, or give one to a crystal that really has none."], "caution": "The crystal's structure or ground state is in some doubt; see the notes after the results.", "values": {"filled_shells": {"Fe 3d": {"electrons_per_atom": 5.6, "centre_eV": -5.51, "lower_mark_eV": -6.8, "upper_mark_eV": -1.6}, "Ti 3d": {"electrons_per_atom": 1.9, "centre_eV": -3.51, "lower_mark_eV": -5.5, "upper_mark_eV": -1.4}, "O 2p": {"electrons_per_atom": 5.1, "centre_eV": -2.82, "lower_mark_eV": -5.6, "upper_mark_eV": -0.8}}, "shares_within_0.3_eV_of_the_valence_band_top_percent": {"O 2p": 75, "Fe 3d": 20, "Ti 3d": 3, "the rest": 3}, "shares_within_0.3_eV_of_the_conduction_band_bottom_percent": {"Fe 3d": 79, "Ti 3d": 13, "O 2p": 6, "the rest": 2}, "shares_of_the_highest_filled_state_percent": {"O 2p": 79, "Fe 3d": 16, "Ti 3d": 2, "the rest": 2}, "shares_of_the_lowest_empty_state_percent": {"Fe 3d": 69, "Ti 3d": 26, "O 2p": 3, "the rest": 1}}, "structure": {"cell": {"a": 3.734, "b": 9.806, "c": 9.997}, "sites": [["Fe", "4a", 0, 0.138, 0], ["Fe", "4a", 0, 0.189, 0.3184], ["Ti", "4a", 0, 0.133, 0.6289], ["O", "4a", 0, 0.0461, 0.1822], ["O", "4a", 0, 0.0494, 0.4525], ["O", "4a", 0, 0.2364, 0.8112], ["O", "4a", 0, 0.3037, 0.4971], ["O", "4a", 0, 0.3163, 0.1395]], "relaxed_in": "r²SCAN+U (U = 2.5 eV on Fe and 1.4 eV on Ti)", "starting_structure": "a calculated one from the Alexandria database"}, "ground_state": {"method": "r²SCAN+U", "program": "our DFT code", "energy_above_hull_meV_per_atom": 19, "magnetic_order": "antiferromagnetic"}, "notes_on_the_results": {"notes": ["The remaining notes are on the crystal's structure and ground state.", "In its magnetic order, a distortion shifts atoms by up to 0.01 Å, which is averaged out in the structure that is given."]}, "run_times": {"this_property": ["Our DFT code, r²SCAN+U single point with density of states (32 atoms, 60 k-points, 528-point k-mesh for the density of states, spin-polarised): 11 min on 16 vCPUs (AMD EPYC)."]}}